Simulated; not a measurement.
{"formula": "C23H27BrO4", "space_group": "P1", "property": "relaxed structure and formation energy", "method": {"name": "r²SCAN+rVV10", "program": "dft", "known_error": "On molecular and organic crystals with hydrogen in our tests, none with a Hubbard U, it put 14 formation energies 0.1 eV per atom below their measured enthalpies, and made volumes 5% too small, on average. Its competing phases and elements may have used any of our builds. Put on one zero, their energies agreed within 0.13 meV per atom in nine of ten, but about one magnetic run in fifty ended in another state."}, "notes": ["The hull is built from a list of measured and predicted phases of these elements, in the same method. Most of those were relaxed by a learned potential and then loosely by DFT, which in a few left the potential's cell as it was.", "The formation energy leaves out zero-point energy, which matters with so much hydrogen.", "The cohesive energy is relative to free atoms, and not to free molecules.", "An organic compound can lie far above the hull and still keep, since its bonds change only over high barriers.", "The groups are judged by their atoms' distances, and leave out bonds to metals.", "A label such as C1 counts that element's sites, in the structure's order.", "The formation energy is relative to graphite, H₂ molecules, O₂ molecules and solid Br₂.", "Our list of phases has no other structure of this formula, so none was compared.", "In a crystal of molecules, the gap in r²SCAN+rVV10 was typically 35 to 45% narrower than by G₀W₀ in our tests."], "values": {"formation_energy_eV_per_atom": -0.178, "energy_above_hull_meV_per_atom": 181, "cohesive_energy_eV_per_atom": 4.78, "band_gap_eV": 2.88, "gap_is_direct": true, "least_direct_gap_eV": 2.88, "density_g_per_cm3": 1.46, "volume_Å3_per_atom": 9.22, "magnetic_order": "none", "covalent_groups_of_non_metals_per_formula_unit": {"C23H27BrO4": 1}, "dimensions_of_bonding": 0, "is_polar": true, "nearest_neighbours_Å": {"C–H": 1.08, "C–O": 1.21, "C–C": 1.34, "C–Br": 1.9}, "neighbours": {"C1, C9 and C14": "1 H at 1.09 Å and 3 C at 1.52 to 1.57 Å", "C2 and C18": "3 C at 1.34 to 1.52 Å", "C3 and C19": "2 O at 1.21 to 1.34 Å (123° apart) and 1 C at 1.48 to 1.53 Å", "C4, C5, C11 and C15": "2 H at 1.09 to 1.10 Å (105 to 107° apart) and 2 C at 1.50 to 1.53 Å (C–C–C 110 to 120°)", "C6 and C22": "3 H at 1.09 to 1.10 Å and 1 C at 1.49 to 1.52 Å", "C7 and C10": "4 C at 1.52 to 1.57 Å", "C8": "1 H at 1.09 Å and 2 C at 1.34 and 1.50 Å (C–C–C 120°)", "C12, C13, C20 and C21": "1 H at 1.08 Å and 2 C at 1.39 to 1.40 Å (C–C–C 118 to 121°)", "C16": "2 H at 1.09 Å (109° apart), 1 O at 1.45 Å and 1 C at 1.53 Å (O–C–C 107°)", "C17": "2 C at 1.39 Å (122° apart) and 1 Br at 1.90 Å", "C23": "3 H (1 at 1.08 and 2 at 1.09 Å) and 1 O at 1.44 Å", "H1, H2, H3, H4, H5, H6, H7, H8, H9, H10, H11, H12, H13, H14, H15, H16, H17, H18, H19, H20, H21, H22, H23, H24, H25, H26 and H27": "1 C at 1.08 to 1.10 Å", "O1 and O4": "2 C at 1.34 to 1.45 Å (116° apart)", "O2 and O3": "1 C at 1.21 Å", "Br": "1 C at 1.90 Å"}, "lowest_mixture_of_other_formulas": [{"formula": "CH4", "space_group": "I-43m", "share_of_atoms": 0.409, "formation_energy_eV_per_atom": -0.258, "structure_is_from": "the Materials Project"}, {"formula": "C", "share_of_atoms": 0.336}, {"formula": "(H3O)Br·3H2O", "space_group": "P2_1", "share_of_atoms": 0.255, "formation_energy_eV_per_atom": -0.999, "structure_is_from": "the Materials Project"}], "energy_above_that_mixture_meV_per_atom": 181}, "structure": {"cell": {"a": 6.481, "b": 9.087, "c": 10.257, "alpha": 65.06, "beta": 73.6, "gamma": 69.78}, "sites": [["C", "1a", 0, 0, 0], ["C", "1a", -0.0103, 0.184, 0.9535], ["C", "1a", 0.0156, 0.8072, 0.8102], ["C", "1a", 0.0717, 0.6194, 0.136], ["C", "1a", 0.1068, 0.7141, 0.2164], ["C", "1a", 0.088, 0.9686, 0.2494], ["C", "1a", 0.129, 0.8947, 0.1333], ["C", "1a", 0.1806, 0.2192, 0.9397], ["C", "1a", 0.21, 0.9294, 0.9019], ["C", "1a", 0.2225, 0.7736, 0.8725], ["C", "1a", 0.2482, 0.61, 1.0042], ["C", "1a", 0.2629, 0.348, 0.528], ["C", "1a", 0.299, 0.4525, 0.5817], ["C", "1a", 0.3433, 0.9092, 0.0155], ["C", "1a", 0.3892, 0.0795, 0.9728], ["C", "1a", 0.419, 0.7562, 0.7505], ["C", "1a", 0.4204, 0.3028, 0.4182], ["C", "1a", 0.4935, 0.5072, 0.528], ["C", "1a", 0.5454, 0.6134, 0.5852], ["C", "1a", 0.6106, 0.3618, 0.3585], ["C", "1a", 0.6467, 0.4629, 0.4156], ["C", "1a", 0.7748, 0.3138, 0.9249], ["C", "1a", 0.8218, -0.0168, 0.6133], ["H", "1a", 0.0746, 0.4909, 0.2121], ["H", "1a", 0.1084, 0.0955, 0.2055], ["H", "1a", 0.1142, 0.3026, 0.5709], ["H", "1a", 0.2015, 0.8878, 0.3287], ["H", "1a", 0.2456, 0.5105, 0.9722], ["H", "1a", 0.2583, 0.6424, 0.2656], ["H", "1a", 0.1754, 0.491, 0.6652], ["H", "1a", 0.1871, 0.348, 0.9065], ["H", "1a", 0.2423, 1.0268, 0.796], ["H", "1a", 0.4135, 0.577, 0.0325], ["H", "1a", 0.415, 0.8754, 0.6593], ["H", "1a", 0.4532, 0.0816, 0.0602], ["H", "1a", 0.4938, 0.8055, 0.0369], ["H", "1a", 0.522, 0.0985, 0.8778], ["H", "1a", 0.5779, 0.7097, 0.7896], ["H", "1a", 0.6458, 0.291, 1.0214], ["H", "1a", 0.7293, 0.3272, 0.2712], ["H", "1a", 0.6584, 0.0252, 0.6729], ["H", "1a", 0.7946, 0.5088, 0.374], ["H", "1a", 0.7937, 0.4397, 0.8934], ["H", "1a", 0.7109, 0.3098, 0.8384], ["H", "1a", 0.8292, 0.8715, 0.5952], ["H", "1a", 0.8545, 0.0833, 0.5109], ["H", "1a", 0.8404, -0.0209, 0.0068], ["H", "1a", 0.9064, 0.6735, 0.1039], ["H", "1a", 0.9185, 0.9717, 0.3091], ["H", "1a", 0.9699, 0.7159, 0.3076], ["O", "1a", 0.3938, 0.6389, 0.6985], ["O", "1a", 0.7064, 0.6709, 0.5363], ["O", "1a", 0.8903, 0.7176, 0.8548], ["O", "1a", 0.9938, 0.9492, 0.6928], ["Br", "1a", 0.3747, 0.1547, 0.3491]], "relaxed_in": "r²SCAN+rVV10", "before_relaxation": {"source": "a measured one from the Crystallography Open Database", "space_group": "P1", "cell": {"a": 6.669, "b": 9.235, "c": 10.462, "alpha": 67.05, "beta": 73.43, "gamma": 69.22}, "sites": [["C", "1a", 0, 0, 0], ["C", "1a", 0.002, 0.1763, 0.9636], ["C", "1a", 0.0101, 0.8282, 0.7948], ["C", "1a", 0.0381, 0.6375, 0.1128], ["C", "1a", 0.0752, 0.7188, 0.2012], ["C", "1a", 0.0793, 0.9549, 0.2505], ["C", "1a", 0.1143, 0.8904, 0.1294], ["C", "1a", 0.1929, 0.1955, 0.9571], ["C", "1a", 0.2023, 0.9257, 0.9043], ["C", "1a", 0.2061, 0.7824, 0.8629], ["C", "1a", 0.2134, 0.6216, 0.9863], ["C", "1a", 0.268, 0.3499, 0.5272], ["C", "1a", 0.3044, 0.4519, 0.5815], ["C", "1a", 0.3289, 0.8954, 0.0184], ["C", "1a", 0.3869, 0.0516, 0.9879], ["C", "1a", 0.4067, 0.7587, 0.7485], ["C", "1a", 0.4104, 0.3121, 0.415], ["C", "1a", 0.4806, 0.5134, 0.5235], ["C", "1a", 0.5272, 0.6225, 0.5794], ["C", "1a", 0.5843, 0.3734, 0.353], ["C", "1a", 0.6206, 0.4763, 0.4067], ["C", "1a", 0.7952, 0.309, 0.9373], ["C", "1a", 0.826, 0.0144, 0.6086], ["H", "1a", 0.0281, 0.5297, 0.1718], ["H", "1a", 0.0979, 0.063, 0.2146], ["H", "1a", 0.1445, 0.3065, 0.5683], ["H", "1a", 0.1815, 0.8834, 0.3127], ["H", "1a", 0.1971, 0.5431, 0.9538], ["H", "1a", 0.2004, 0.647, 0.2435], ["H", "1a", 0.2048, 0.4796, 0.6605], ["H", "1a", 0.2066, 0.3037, 0.9321], ["H", "1a", 0.2431, 0.984, 0.8068], ["H", "1a", 0.3525, 0.5828, 0.0154], ["H", "1a", 0.4081, 0.8608, 0.6744], ["H", "1a", 0.4346, 0.0461, 0.0684], ["H", "1a", 0.4603, 0.8086, 0.0354], ["H", "1a", 0.5019, 0.0634, 0.908], ["H", "1a", 0.5373, 0.7173, 0.7881], ["H", "1a", 0.6716, 0.2658, 0.9699], ["H", "1a", 0.6811, 0.3462, 0.273], ["H", "1a", 0.6921, 0.0384, 0.6719], ["H", "1a", 0.7422, 0.5216, 0.3631], ["H", "1a", 0.7845, 0.3751, 0.9919], ["H", "1a", 0.7984, 0.3747, 0.8399], ["H", "1a", 0.8256, 0.9337, 0.5723], ["H", "1a", 0.8401, 0.1124, 0.532], ["H", "1a", 0.8544, 0.0021, 0.0017], ["H", "1a", 0.9028, 0.7007, 0.0796], ["H", "1a", 0.9338, 0.9582, 0.3012], ["H", "1a", 0.9493, 0.7282, 0.2734], ["O", "1a", 0.3903, 0.6411, 0.694], ["O", "1a", 0.6733, 0.6823, 0.5289], ["O", "1a", 0.8826, 0.7499, 0.8294], ["O", "1a", 0.9975, 0.9677, 0.6897], ["Br", "1a", 0.3623, 0.1711, 0.3416]]}}, "measured": ["The calculation began from the structure of COD 1511767 (Journal of Natural Products, 1994, doi:10.1021/np50109a001)."], "notes_on_the_results": {"notes": ["DFT reaches this structure both by itself and after a learned potential has taken the relaxation's first steps. No distortion of lower symmetry was looked for, except any that an order of spins or orbitals brings, so the crystal may be unstable against one.", "Its volume ends 7% smaller than in the measured structure from which it began. The calculation leaves out thermal and zero-point expansion.", "The strongest bonds, judged by their lengths, form separate C₂₃H₂₇O₄Br groups, and the shortest contact between those is H–H at 2.04 Å. Between atoms other than H it is C–O at 3.37 Å.", "No moments survive from a start with parallel spins.", "The band gap is direct, at the zone-boundary point k = (0.5, 0, 0.5). The conduction bands are as low at the zone-boundary point k = (0.5, 0.5, 0), to within 0.01 eV. Here k is in the reciprocal axes of the conventional cell."]}, "run_times": {"relaxation_and_ground_state": ["The learned potential PET-MAD, first guess at the structure, which DFT may not use (55 atoms): 90 s on 4 vCPUs (AMD EPYC).", "r²SCAN+rVV10 single point, 2 runs (55 atoms, spin-polarised): 17 s (18 k-points) and 22 s (24 k-points) on 16 vCPUs (AMD EPYC).", "r²SCAN+rVV10 relaxation, 3 runs (55 atoms): from 31 s (12 k-points, 13 steps) to 40 s (18 k-points, 11 steps) on 16 vCPUs (AMD EPYC), summing to 1.8 min.", "r²SCAN+rVV10 single point with band energies, 2 runs (55 atoms, 24 k-points): 30 s (bands at 45 k-points) and 40 s (bands at 111 k-points) on 16 vCPUs (AMD EPYC).", "Together these used 64 vCPU-minutes."]}}